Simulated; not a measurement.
{"series": "Zr_Mo in monolayer MoS₂", "what_changes": "the biaxial strain", "about": "These values are gathered from the members' own records, and the series may have further members that aren't given here. A pair of members is compared in the methods that have both. The methods disagree on it if two put it in opposite orders, each by more than any stated margin, and it's otherwise too close to tell if one is within that margin. Signs are counted likewise. A percentage is null where the mean size is within the margin. Agreement between methods doesn't show that they're right.", "quantities": [{"quantity": "the neutral defect's formation energy, with every element from its own phase, in eV", "methods_and_checks": ["Plane-wave DFT, of single defects or pairs in free-standing monolayers, in cells of 72 to 252 sites at Γ, with no spin–orbit coupling. Each charge's lowest shape and spin was searched for, and charged cells are corrected to a lone defect. HSE06, r²SCAN+rVV10 and rev-vdW-DF2 are relaxed on their own lattices. The screened hybrid, whose exact exchange follows the sheet's screening, is a single point on HSE06's structure. X_Y is X on a site of Y, v a vacancy, ad an adatom and i an interstitial. The levels missed their lab check, by about 15% of the gap against 12 that were measured on substrates, and ordered those no better than chance. HSE06's type of doping was right in 24 of 26 cases. No formation energy was checked against a measurement."], "members": [{"member": "-2%", "HSE06": 0.44, "r²SCAN+rVV10": 0.18, "rev-vdW-DF2": 0.36}, {"member": "0%", "HSE06": -0.15, "r²SCAN+rVV10": -0.41, "rev-vdW-DF2": -0.19}, {"member": "+2%", "HSE06": -0.8, "r²SCAN+rVV10": -1.08, "rev-vdW-DF2": -0.83}, {"member": "+4%", "HSE06": -1.46, "r²SCAN+rVV10": -1.74, "rev-vdW-DF2": -1.45}], "agreement": {"margin": 0.1, "all methods": {"on_each_member's_sign": {"agree": 4, "disagree": 0}, "on_each_pair's_order": {"agree": 6, "disagree": 0}}, "r²SCAN+rVV10 against HSE06": {"on_each_member's_sign": {"agree": 4, "disagree": 0}, "on_each_pair's_order": {"agree": 6, "disagree": 0}, "mean_difference": -0.27, "mean_absolute_difference_as_percent_of_the_mean_size": 37.9, "mean_absolute_difference_in_changes_between_members_as_percent_of_their_mean_size": 1.3}, "rev-vdW-DF2 against HSE06": {"on_each_member's_sign": {"agree": 4, "disagree": 0}, "on_each_pair's_order": {"agree": 6, "disagree": 0}, "mean_difference": -0.035, "mean_absolute_difference_as_percent_of_the_mean_size": 5.6, "mean_absolute_difference_in_changes_between_members_as_percent_of_their_mean_size": 4.4}}}, {"quantity": "the (+1/0) level, in eV above the middle of each method's own gap", "methods_and_checks": ["Plane-wave DFT, of single defects or pairs in free-standing monolayers, in cells of 72 to 252 sites at Γ, with no spin–orbit coupling. Each charge's lowest shape and spin was searched for, and charged cells are corrected to a lone defect. HSE06, r²SCAN+rVV10 and rev-vdW-DF2 are relaxed on their own lattices. The screened hybrid, whose exact exchange follows the sheet's screening, is a single point on HSE06's structure. X_Y is X on a site of Y, v a vacancy, ad an adatom and i an interstitial. The levels missed their lab check, by about 15% of the gap against 12 that were measured on substrates, and ordered those no better than chance. HSE06's type of doping was right in 24 of 26 cases. No formation energy was checked against a measurement."], "members": [{"member": "-2%", "note": "HSE06's gap is 2.50 eV.", "HSE06": -1.3, "screened hybrid": -1.25, "r²SCAN+rVV10": -1.18, "rev-vdW-DF2": -1.12}, {"member": "0%", "note": "HSE06's gap is 2.22 eV.", "HSE06": -1.14, "screened hybrid": -1.11, "r²SCAN+rVV10": -1.1, "rev-vdW-DF2": -1.11}, {"member": "+2%", "note": "HSE06's gap is 1.75 eV.", "HSE06": -1.07, "screened hybrid": -1.08}, {"member": "+4%", "note": "No such level was found in or near the gap."}], "agreement": {"margin": 0.1, "all methods": {"on_each_member's_sign": {"agree": 3, "disagree": 0}, "on_each_pair's_order": {"agree": 1, "disagree": 0, "too_close_to_tell": 2}}, "screened hybrid against HSE06": {"on_each_member's_sign": {"agree": 3, "disagree": 0}, "on_each_pair's_order": {"agree": 2, "disagree": 0, "too_close_to_tell": 1}, "mean_difference": 0.0233, "mean_absolute_difference_as_percent_of_the_mean_size": 2.6, "mean_absolute_difference_in_changes_between_members_as_percent_of_their_mean_size": 26.1}, "r²SCAN+rVV10 against HSE06": {"on_each_member's_sign": {"agree": 2, "disagree": 0}, "on_each_pair's_order": {"agree": 0, "disagree": 0, "too_close_to_tell": 1}, "mean_difference": 0.08, "mean_absolute_difference_as_percent_of_the_mean_size": 6.6, "mean_absolute_difference_in_changes_between_members_as_percent_of_their_mean_size": 50.0}, "rev-vdW-DF2 against HSE06": {"on_each_member's_sign": {"agree": 2, "disagree": 0}, "on_each_pair's_order": {"agree": 0, "disagree": 0, "too_close_to_tell": 1}, "mean_difference": 0.105, "mean_absolute_difference_as_percent_of_the_mean_size": 8.6, "mean_absolute_difference_in_changes_between_members_as_percent_of_their_mean_size": 93.8}}}, {"quantity": "the (0/-1) level, in eV above the middle of each method's own gap", "methods_and_checks": ["Plane-wave DFT, of single defects or pairs in free-standing monolayers, in cells of 72 to 252 sites at Γ, with no spin–orbit coupling. Each charge's lowest shape and spin was searched for, and charged cells are corrected to a lone defect. HSE06, r²SCAN+rVV10 and rev-vdW-DF2 are relaxed on their own lattices. The screened hybrid, whose exact exchange follows the sheet's screening, is a single point on HSE06's structure. X_Y is X on a site of Y, v a vacancy, ad an adatom and i an interstitial. The levels missed their lab check, by about 15% of the gap against 12 that were measured on substrates, and ordered those no better than chance. HSE06's type of doping was right in 24 of 26 cases. No formation energy was checked against a measurement."], "members": [{"member": "-2%", "note": "HSE06's gap is 2.50 eV.", "HSE06": -0.43, "screened hybrid": -0.39, "r²SCAN+rVV10": -0.34, "rev-vdW-DF2": -0.31}, {"member": "0%", "note": "HSE06's gap is 2.22 eV.", "HSE06": -0.23, "screened hybrid": -0.22, "r²SCAN+rVV10": -0.2, "rev-vdW-DF2": -0.22}, {"member": "+2%", "note": "HSE06's gap is 1.75 eV.", "HSE06": -0.12, "screened hybrid": -0.12, "r²SCAN+rVV10": -0.06, "rev-vdW-DF2": -0.05}, {"member": "+4%", "note": "HSE06's gap is 1.29 eV.", "HSE06": 0.0, "screened hybrid": 0.01, "r²SCAN+rVV10": 0.07, "rev-vdW-DF2": 0.08}], "agreement": {"margin": 0.1, "all methods": {"on_each_member's_sign": {"agree": 2, "disagree": 0, "too_close_to_tell": 2}, "on_each_pair's_order": {"agree": 4, "disagree": 0, "too_close_to_tell": 2}}, "screened hybrid against HSE06": {"on_each_member's_sign": {"agree": 3, "disagree": 0, "too_close_to_tell": 1}, "on_each_pair's_order": {"agree": 5, "disagree": 0, "too_close_to_tell": 1}, "mean_difference": 0.015, "mean_absolute_difference_as_percent_of_the_mean_size": 7.7, "mean_absolute_difference_in_changes_between_members_as_percent_of_their_mean_size": 8.6}, "r²SCAN+rVV10 against HSE06": {"on_each_member's_sign": {"agree": 2, "disagree": 0, "too_close_to_tell": 2}, "on_each_pair's_order": {"agree": 6, "disagree": 0}, "mean_difference": 0.0625, "mean_absolute_difference_as_percent_of_the_mean_size": 32.1, "mean_absolute_difference_in_changes_between_members_as_percent_of_their_mean_size": 13.6}, "rev-vdW-DF2 against HSE06": {"on_each_member's_sign": {"agree": 2, "disagree": 0, "too_close_to_tell": 2}, "on_each_pair's_order": {"agree": 5, "disagree": 0, "too_close_to_tell": 1}, "mean_difference": 0.07, "mean_absolute_difference_as_percent_of_the_mean_size": 35.9, "mean_absolute_difference_in_changes_between_members_as_percent_of_their_mean_size": 24.3}}}]}